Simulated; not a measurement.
{"formula": "Sr5Ca", "space_group": "Amm2", "property": "Bader charges", "method": {"name": "r²SCAN, with Bader's analysis of the density", "program": "our DFT code", "known_error": "In our tests on over 100 crystals, our DFT code's and VASP's mean charges of an element differed by 0.01 e in the median, and by about 0.3 e at most, in perchlorates, where our DFT code's match a calculation with all the electrons."}, "notes": ["A Bader charge is not an oxidation state: in a salt it's usually smaller, and in an alloy it also counts how the atoms share the space.", "Our own script averages the atoms' charges, and gives any maximum of the density on a bond between two like atoms of a non-metal or metalloid to those atoms.", "Electrons between the atoms, as in an electride, count as an atom's unless the density has a maximum there."], "caution": "Some of these results are doubtful; see the notes after them.", "values": {"mean_charges_e": {"Sr": null, "Ca": -0.7}, "mean_basin_volumes_Å3": {"Sr": 45.1, "Ca": 65.8}, "electrons_outside_the_atoms_per_formula_unit": null}, "structure": {"cell": {"a": 6.915, "b": 4.253, "c": 22.053}, "sites": [["Sr", "2a", 0, 0, 0], ["Sr", "2a", 0, 0, 0.331], ["Sr", "2a", 0, 0, 0.6637], ["Sr", "2b", 0.5, 0, 0.2175], ["Sr", "2b", 0.5, 0, 0.8894], ["Ca", "2b", 0.5, 0, 0.5539]], "relaxed_in": "r²SCAN", "starting_structure": "a calculated one from the Alexandria database"}, "ground_state": {"method": "r²SCAN", "program": "our DFT code", "energy_above_hull_meV_per_atom": 0, "magnetic_order": "ferrimagnetic"}, "notes_on_the_results": {"notes": ["The density has maxima away from the nuclei, whose 1.47 electrons per formula unit belong to no atom.", "Some are so faint that a small change of the density could remove them. Sr has +0.43 e with them and about +0.14 without, so its charge is not settled.", "The basins leave out 10% of the cell, where the density is under 0.001 electrons per bohr³ or belongs to no atom.", "The remaining notes are on the crystal's structure and ground state.", "DFT often gives a metal weak moments that the real one lacks, so this one's may not be real."]}, "run_times": {"this_property": ["Our DFT code, r²SCAN single point with Bader charges (6 atoms, 288 k-points, spin-polarised): 3.7 min on 16 vCPUs (AMD EPYC)."]}}